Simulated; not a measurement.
{"formula": "Mo2Cr", "space_group": "P-3m1", "property": "relaxed structure and formation energy", "method": {"name": "r²SCAN", "program": "dft", "known_error": "On magnetic metals in our tests, it missed measured formation enthalpies by 0.08 eV per atom and volumes by 2% on average. Its competing phases and elements may have used any of our builds. Put on one zero, their energies agreed within 0.13 meV per atom in nine of ten, but about one magnetic run in fifty ended in another state."}, "notes": ["A learned potential took the relaxation's first steps, and DFT finished it. No distortion of lower symmetry was looked for, except any that an order of spins or orbitals brings, so the crystal may be unstable against one.", "The hull is built from a list of measured and predicted phases of these elements, in the same method. Most of those were relaxed by a learned potential and then loosely by DFT, which in a few left the potential's cell as it was.", "In our tests the cohesive energies of 22 transition metals missed by 0.4 eV per atom on average, and a compound carries its elements' errors in proportion.", "The states at the Fermi level are averaged over about 0.1 eV.", "The formation energy is relative to bcc Mo and antiferromagnetic bcc Cr.", "Our list of phases has no other structure of this formula, so none was compared.", "r²SCAN puts the magnetic metals Cr, Fe and Co too low in energy beside many of their compounds, so one that has been made can seem unstable, most of all where that element is among its competing phases. In our tests, the formation energies of CoSb, Co₂P, Zr₂Co, HfCo₂, FeGe, FeSi and Cr₃Si lay about 0.1 to 0.2 eV per atom above measured ones, but those of Pt's alloys with Cr or Fe (CrPt₃, FePt, FePt₃ and Fe₃Pt) lay about as far below.", "r²SCAN can give a metal moments that are too large, or that the real one lacks, and can choose the wrong order."], "values": {"formation_energy_eV_per_atom": 0.106, "energy_above_hull_meV_per_atom": 106, "cohesive_energy_eV_per_atom": 4.81, "band_gap_eV": 0.0, "states_at_fermi_level_per_eV_per_atom": 0.32, "unenhanced_sommerfeld_coefficient_mJ_per_K2_per_mol_of_atoms": 0.76, "density_g_per_cm3": 9.13, "volume_Å3_per_atom": 14.78, "magnetic_order": "antiferromagnetic", "kind_of_order_is_decided_in_this_method": true, "net_moment_μB_per_formula_unit": 0.0, "dimensions_of_bonding": 3, "is_polar": false, "nearest_neighbours_Å": {"Mo–Mo": 2.66, "Cr–Cr": 2.67}, "neighbours": {"Mo": "8 Mo (3 at 2.66, 2 at 2.67 and 3 at 3.12 Å) and 6 Cr (3 at 2.69 and 3 at 3.08 Å)", "Cr": "2 Cr at 2.67 Å and 12 Mo (6 at 2.69 and 6 at 3.08 Å)"}, "lowest_mixture_of_other_formulas": [{"formula": "Mo", "share_of_atoms": 0.667}, {"formula": "Cr", "share_of_atoms": 0.333}], "energy_above_that_mixture_meV_per_atom": 106}, "structure": {"cell": {"a": 4.382, "c": 2.668}, "sites": [["Mo", "2d", "1/3", "2/3", 0.3431], ["Cr", "1a", 0, 0, 0]], "relaxed_in": "r²SCAN", "before_relaxation": {"source": "a calculated one from the Alexandria database", "space_group": "P-3m1", "cell": {"a": 4.331, "c": 2.689}, "sites": [["Mo", "2d", "1/3", "2/3", 0.3301], ["Cr", "1a", 0, 0, 0]]}}, "run_times": {"relaxation_and_ground_state": ["The learned potential PET-OMat, first guess at the structure, which DFT may not use (3 atoms): 10 s on 4 vCPUs (Intel Xeon).", "r²SCAN single point, 24 runs: from 7 s (3 atoms, 243 k-points, spin-polarised) to 74 s (12 atoms, 243 k-points, spin-polarised, light settings) on 4 vCPUs (Intel Xeon), summing to 8.3 min.", "r²SCAN single point (12 atoms, 256 k-points, spin-polarised, light settings): 38 s on 16 vCPUs (Intel Xeon).", "r²SCAN relaxation, 2 runs (3 atoms, 1,050 k-points): 10 s (5 steps) and 20 s (7 steps) on 4 vCPUs (Intel Xeon).", "r²SCAN relaxation, 4 runs: from 6 s (6 atoms, 972 k-points, spin-polarised, 5 steps) to 19 s (6 atoms, 384 k-points, spin-polarised, 10 steps) on 16 vCPUs, summing to 48 s.", "r²SCAN single point with band energies (6 atoms, 972 k-points, bands at 231 k-points, spin-polarised): 16 s on 16 vCPUs (Intel Xeon).", "Together these used 63 vCPU-minutes."]}}